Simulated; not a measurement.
{"formula": "Mg2Ni21B6", "space_group": "Fm-3m", "property": "relaxed structure and formation energy", "method": {"name": "r²SCAN", "program": "dft", "known_error": "On magnetic metals in our tests, it missed measured formation enthalpies by 0.08 eV per atom and volumes by 2% on average. Its competing phases and elements may have used any of our builds. Put on one zero, their energies agreed within 0.13 meV per atom in nine of ten, but about one magnetic run in fifty ended in another state."}, "notes": ["A learned potential took the relaxation's first steps, and DFT finished it. No distortion of lower symmetry was looked for, except any that an order of spins or orbitals brings, so the crystal may be unstable against one.", "The hull is built from a list of measured and predicted phases of these elements, in the same method. Most of those were relaxed by a learned potential and then loosely by DFT, which in a few left the potential's cell as it was.", "In our tests the cohesive energies of 22 transition metals missed by 0.4 eV per atom on average, and a compound carries its elements' errors in proportion.", "The states at the Fermi level are averaged over about 0.1 eV.", "A label such as Ni1 counts that element's sites, in the structure's order.", "The formation energy is relative to hcp Mg, ferromagnetic fcc Ni and α-rhombohedral B.", "Our list of phases has no other structure of this formula, so none was compared.", "r²SCAN can give a metal moments that are too large, or that the real one lacks, and can choose the wrong order."], "caution": "Some of these results are doubtful; see the notes after them.", "values": {"formation_energy_eV_per_atom": -0.269, "energy_above_hull_meV_per_atom": 0, "cohesive_energy_eV_per_atom": 5.04, "band_gap_eV": 0.0, "states_at_fermi_level_per_eV_per_atom": 0.58, "unenhanced_sommerfeld_coefficient_mJ_per_K2_per_mol_of_atoms": 1.37, "density_g_per_cm3": 7.9, "volume_Å3_per_atom": 9.76, "magnetic_order": "antiferromagnetic", "kind_of_order_is_decided_in_this_method": false, "net_moment_μB_per_formula_unit": 0.0, "dimensions_of_bonding": 3, "is_polar": false, "nearest_neighbours_Å": {"Ni–B": 2.06, "Ni–Ni": 2.39, "Mg–Ni": 2.44}, "neighbours": {"Mg": "16 Ni (4 at 2.44 and 12 at 2.87 Å)", "Ni1": "12 Ni at 2.49 Å", "Ni2": "3 B at 2.06 Å, 9 Ni (3 at 2.40 and 6 at 2.61 Å) and 1 Mg at 2.44 Å", "Ni3": "2 B at 2.07 Å (153° apart), 10 Ni (1 at 2.39, 5 at 2.49 and 4 at 2.61 Å) and 2 Mg at 2.87 Å", "B": "8 Ni (4 at 2.06 and 4 at 2.07 Å) [BNi₈ square antiprism]"}, "lowest_mixture_of_other_formulas": [{"formula": "Mg3Ni20B6", "space_group": "Fm-3m", "share_of_atoms": 0.667, "formation_energy_eV_per_atom": -0.289, "structure_is_from": "the Materials Project"}, {"formula": "Ni3B", "space_group": "Pnma", "share_of_atoms": 0.276, "formation_energy_eV_per_atom": -0.241, "structure_is_from": "the Materials Project"}, {"formula": "Ni", "share_of_atoms": 0.058}], "energy_above_that_mixture_meV_per_atom": -9}, "structure": {"cell": {"a": 10.421}, "sites": [["Mg", "8c", 0.25, 0.25, 0.25], ["Ni", "4a", 0, 0, 0], ["Ni", "32f", 0.385, 0.385, 0.385], ["Ni", "48h", 0, 0.1688, 0.1688], ["B", "24e", 0.273, 0, 0]], "relaxed_in": "r²SCAN", "before_relaxation": {"source": "a calculated one from the Alexandria database", "space_group": "Fm-3m", "cell": {"a": 10.529}, "sites": [["Mg", "8c", 0.25, 0.25, 0.25], ["Ni", "4a", 0, 0, 0], ["Ni", "32f", 0.3849, 0.3849, 0.3849], ["Ni", "48h", 0, 0.1687, 0.1687], ["B", "24e", 0.273, 0, 0]]}}, "notes_on_the_results": {"notes": ["The relaxed crystal is itself among the listed phases, one from Alexandria.", "The magnetic order is undecided, since the lowest states are too close to rank with confidence."]}, "run_times": {"relaxation_and_ground_state": ["The learned potential PET-OMat, first guess at the structure, which DFT may not use (29 atoms): 12 s on 4 vCPUs (Intel Xeon).", "r²SCAN single point, 4 runs (29 atoms): from 20 s (5×5×5 k-mesh, light settings) to 35 s (5×5×5 k-mesh, spin-polarised, light settings) on 4 vCPUs (Intel Xeon), summing to 1.9 min.", "r²SCAN single point, 8 runs (spin-polarised): from 18 s (29 atoms, 256 k-points, light settings) to 9.1 min (116 atoms, 64 k-points, light settings) on 16 vCPUs (Intel Xeon), summing to 16 min.", "r²SCAN relaxation, 2 runs (spin-polarised): 23 s (29 atoms, 5×5×5 k-mesh, 5 steps) and 54 s (58 atoms, 64 k-points, 4 steps) on 16 vCPUs (Intel Xeon).", "r²SCAN single point with band energies (58 atoms, 256 k-points, bands at 48 k-points, spin-polarised): 4.0 min on 16 vCPUs (Intel Xeon).", "Together these used 5.7 vCPU-hours."]}}